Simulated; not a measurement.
{"formula": "Ga2O3", "space_group": "R-3c", "property": "a dopant's or impurity's charge states, levels and formation energy", "of": {"defect": "Ge on Ga's site"}, "series": ["Guests on Ga's site in Ga2O3 (R-3c)", "Ge on Ga's site in different crystals"], "results": {"r²SCAN": {"method": {"name": "r²SCAN supercell at one k-point, searched from several starting structures in PBEsol, corrected for its size, and set against HSE06's band edges, with the energies of the states that are stable or nearly so from a larger supercell of 190 atoms", "program": "VASP 6.6.1 for the supercells and the alignment of the band edges, and our DFT code for the host's permittivities, gap in HSE06 and competing phases, with our own scripts for the search, the relaxations and the size correction", "known_error": "As it's run here, 16 levels of single donors were 0.12 eV from measured ones on average, or 39% of their mean depth. It gave no value for 4 more, which may be the harder ones. The tests of the method as it's run here weren't blind: the calculation, and our rules for which values count, were refined after results on those cases had been seen, though nothing was fitted to them. With earlier builds and no larger supercell, a blind test missed our pass mark on 20 donors, whose depths were 0.15 eV from measured ones on average (75% of the mean depth). Formation energies were checked only for 8 interstitial 3d metals in Si, and were 0.43 eV (16%) from measured ones on average, and mostly too low.", "formation_energies": "They are VASP's, all raised by 0.03 eV, which is our DFT code's difference from it on single points at a charge of +1, each with its own elements. That is because VASP's PAW files here are lighter."}, "values": {"host_band_gap_in_HSE06_eV": 4.64, "stable_charges": [1, 0], "transition_levels": [{"charges": "+1/0", "rests_on": "a hydrogen-like model with r²SCAN's band mass", "above_valence_band_eV": 4.62, "below_conduction_band_eV": 0.02, "kind": "shallow donor"}], "formation_energy_with_fermi_level_at_valence_band_top_eV": {"+1": -3.05, "0": 1.57}, "formation_energy_with_fermi_level_in_mid_gap_eV": -0.73, "growth_for_these_energies": {"favours_the_defect": "most", "chemical_potentials_from_elements_at_0_K_eV": {"Ge": 0.0, "Ga": -0.97}, "in_equilibrium_with": ["elemental Ge", "solid Ga₄GeO₈ from the Materials Project"]}}, "bader_charges": {"method": "Bader's partition of r²SCAN's density in our DFT code, on VASP's structures and spins, in units of e. They are usually much smaller than formal charges.", "by_the_cell's_charge": {"+1": {"guest": 2.52, "atom_that_it_replaces": 2.01, "nearest_neighbours": [{"element": "O", "count": 6, "mean_charge": -1.32, "in_the_perfect_crystal": -1.34}]}}}, "second_code": {"method": "Our DFT code repeated the stable states in r²SCAN as single points on VASP's structures and spins, with its own PAW files and its own energies of the elements. It then searched each for a lower electronic state, with the spin free and the atoms held. The structures, the band edges, any change in a larger supercell and any hydrogen-like estimate are taken from the first calculation, so those aren't checked.", "formation_energy_from_the_elements_in_mid_gap": {"VASP_eV": 0.21, "dft_eV": 0.23, "difference_as_percent": 11.9}, "search_by_charge": {"+1": "It found no state more than 0.05 eV lower."}}}, "HSE06": {"method": {"name": "HSE06 supercell at one k-point, with the atoms relaxed from where r²SCAN left them after a search in PBEsol, and corrected for its size, with r²SCAN's changes of energy in a larger supercell of 190 atoms", "program": "Our DFT code, after the semilocal runs in VASP 6.6.1, with our own scripts for the search, the relaxations and the size correction", "known_error": "As it's run here, 19 levels of single donors were 0.10 eV from measured ones on average, or 32% of their mean depth. It gave no value for 1 more, which may be the harder ones. The tests of the method as it's run here weren't blind: the calculation, and our rules for which values count, were refined after results on those cases had been seen, though nothing was fitted to them. With an earlier build of VASP, no larger supercell and the atoms held, a blind test missed our pass mark on 20 donors, whose depths were 0.13 eV from measured ones on average (59% of the mean depth)."}, "values": {"host_band_gap_eV": 4.64, "stable_charges": [1, 0], "transition_levels": [{"charges": "+1/0", "rests_on": "a hydrogen-like model with r²SCAN's band mass", "above_valence_band_eV": 4.62, "below_conduction_band_eV": 0.02, "kind": "shallow donor"}]}}, "DD-RSH-CAM": {"method": {"name": "DD-RSH-CAM supercell at one k-point, with the atoms relaxed from where r²SCAN left them after a search in PBEsol, and corrected for its size, with r²SCAN's changes of energy in a larger supercell of 190 atoms", "program": "Our DFT code, after the semilocal runs in VASP 6.6.1, with our own scripts for the search, the relaxations and the size correction", "known_error": "As it's run here, 20 levels of single donors were 0.15 eV from measured ones on average, or 50% of their mean depth, and mostly too deep. The tests of the method as it's run here weren't blind: the calculation, and our rules for which values count, were refined after results on those cases had been seen, though nothing was fitted to them. With an earlier build of VASP, no larger supercell and the atoms held, a blind test missed our pass mark on 17 donors, whose depths were 0.19 eV from measured ones on average (79% of the mean depth)."}, "values": {"host_band_gap_eV": 5.89, "stable_charges": [1, 0], "transition_levels": [{"charges": "+1/0", "rests_on": "a hydrogen-like model with r²SCAN's band mass", "above_valence_band_eV": 5.87, "below_conduction_band_eV": 0.02, "kind": "shallow donor"}]}}}, "agreement": "The functionals r²SCAN, HSE06 and DD-RSH-CAM agree that this defect can turn positive (a donor level), and that it is stable at a charge of +1 and 0. A level counts here however deep it is, and needn't dope the crystal. The one level that can be compared is (+1/0): r²SCAN, HSE06 and DD-RSH-CAM make it shallow by the same hydrogen-like model, and differ by under 1% of the gap. These results aren't independent: the hybrids start from r²SCAN's structures and spins, or from each other's, and try no other charge, and r²SCAN takes HSE06's band edges.", "formation_energy_from_the_elements_in_mid_gap": {"about": "The guest comes from its element at 0 K, and any atom that it replaces returns to its own, so no compound limits their chemical potentials. The Fermi level is in the middle of HSE06's gap, and each method has its own lowest charge there. The elements have r²SCAN's structures and magnetic orders in each method, but for weak moments and moves worth under 0.05 eV, and any change that r²SCAN found in a larger supercell is added in each. Unless it's noted otherwise, the r²SCAN and rev-vdW-DF2 values are VASP's, shifted by our DFT code's difference from it on single points in r²SCAN. The HSE06 value comes from the same code and supercells as its levels, with no dispersion forces. The rev-vdW-DF2 value comes from single points in VASP on r²SCAN's structures and spins, at each charge within 0.5 eV of the lowest in r²SCAN. HSE06's and rev-vdW-DF2's formation energies haven't been checked against measurements.", "r²SCAN": {"program": "VASP, shifted towards our DFT code", "charge": 1, "energy_eV": 0.23}, "HSE06": {"program": "our DFT code", "charge": 1, "energy_eV": 0.16, "by_charge_with_fermi_level_at_valence_band_top_eV": {"+1": -2.15}}, "rev-vdW-DF2": {"program": "VASP, shifted towards our DFT code", "charge": 1, "energy_eV": 0.14}, "agreement": {"on_the_sign": "they agree", "spread_eV": 0.09, "spread_as_percent_of_the_mean_size": 51}}, "explaining_quantities": {"about": "These are for the first supercell, and the charges that came out stable, except those whose energy is only an estimate. Each functional relaxes from the last one's structure, and stops once it's predicted to gain under 8 meV more (16 in r²SCAN, after its first step), so distances may be a few hundredths of an Å off its own minimum, or still the last one's. One k-point can split bonds that should be equal, by as much as 6% for a soft centre in a narrow gap, and so a splitting of that size doesn't show a real distortion. A guest's move off its site may be false too. Orbitals are Kohn–Sham ones at the supercell's one k-point, which misses the band edges, and count from that functional's own valence-band top with no correction for the cell's charge, so they aren't transition levels. The nearest atoms needn't all be bonded.", "host_band_edges_on_r²SCAN's_structure_with_the_mean_potentials_aligned": {"r²SCAN": {"valence_band_top_eV": 0.0, "conduction_band_bottom_eV": 3.54}, "HSE06": {"valence_band_top_eV": -0.8, "conduction_band_bottom_eV": 3.83}}, "host_static_permittivity_in_r²SCAN_principal_values": [12.3, 12.3, 18.1], "r²SCAN": {"moments_and_shares": "within VASP's atomic spheres", "nearest_atoms_of_the_replaced_atom_Å": {"O": [1.93, 1.93, 1.93, 2.07, 2.07, 2.07]}, "by_charge": {"+1": {"nearest_atoms_Å": {"O": [1.87, 1.87, 1.87, 1.98, 1.98, 1.98]}, "guest_off_its_site_Å": 0.07, "largest_move_of_a_host_atom_Å": 0.09, "the_cell's_moment_μB": 0, "highest_filled_orbital": {"eV": -0.15, "percent_on_the_guest": 0}, "lowest_empty_orbital": {"eV": 4.54, "percent_on_the_guest": 5}}}}, "HSE06": {"moments_and_shares": "Hirshfeld's and Voronoi's, in our DFT code", "nearest_atoms_of_the_replaced_atom_Å": {"O": [1.93, 1.93, 1.93, 2.07, 2.07, 2.07]}, "by_charge": {"+1": {"nearest_atoms_Å": {"O": [1.86, 1.86, 1.86, 1.97, 1.97, 1.98]}, "guest_off_its_site_Å": 0.07, "largest_move_of_a_host_atom_Å": 0.1, "the_cell's_moment_μB": 0, "highest_filled_orbital": {"eV": -0.16, "percent_on_the_guest": 0}, "lowest_empty_orbital": {"eV": 5.67, "percent_on_the_guest": 3}}}}, "DD-RSH-CAM": {"moments_and_shares": "Hirshfeld's and Voronoi's, in our DFT code", "nearest_atoms_of_the_replaced_atom_Å": {"O": [1.93, 1.93, 1.93, 2.07, 2.07, 2.07]}, "by_charge": {"+1": {"nearest_atoms_Å": {"O": [1.85, 1.86, 1.86, 1.97, 1.97, 1.97]}, "guest_off_its_site_Å": 0.07, "largest_move_of_a_host_atom_Å": 0.1, "the_cell's_moment_μB": 0, "highest_filled_orbital": {"eV": -0.16, "percent_on_the_guest": 0}, "lowest_empty_orbital": {"eV": 7.0, "percent_on_the_guest": 3}}}}}, "structure": {"host": {"relaxed_in": "r²SCAN", "relaxed_by": "our DFT code", "cell": {"a": 4.986, "c": 13.444}, "sites": [["Ga", "12c", 0, 0, 0.1446], ["O", "18e", 0.3036, 0, 0.25]], "starting_structure": "a measured one from the Crystallography Open Database"}, "defect_in_r²SCAN": {"supercell_vectors_Å": [[-4.986, -8.635, 0.0], [-9.971, 0.0, 0.0], [-4.986, -2.878, -8.962]], "the_16_nearest_atoms_from_the_guest_by_charge_Å": {"+1": [["O", 0.74, -1.49, -0.86], ["O", 0.92, 1.39, -0.86], ["O", -1.66, 0.11, -0.86], ["O", -0.74, 1.28, 1.32], ["O", 1.48, 0.0, 1.32], ["O", -0.74, -1.29, 1.31], ["Ga", 0.0, 0.0, 2.83], ["Ga", 0.0, -2.91, 0.52], ["Ga", 2.52, 1.45, 0.52], ["Ga", -2.52, 1.46, 0.52], ["Ga", 2.5, -1.43, -1.73], ["Ga", -2.49, -1.45, -1.73], ["Ga", -0.01, 2.88, -1.73], ["O", 3.24, 0.14, -0.89], ["O", -1.5, -2.88, -0.9], ["O", -1.74, 2.74, -0.9]]}}}, "notes": {"on all the methods": ["Charges from +1 to −1 were calculated, in a supercell of 80 atoms whose images lie 10.0 Å apart. There, at one mean-value k-point, away from Γ, VASP relaxed 17 defect structures with PBEsol, and then, with r²SCAN, the best at each charge that the defect held. A relaxation stops, often at its first step in the second functional, once it is predicted to gain under 4 meV more in the first or 8 meV in the second (16 after its first step), and that gain is counted. One that runs out of steps may have up to 50 meV left. The size correction (after Kumagai and Oba) uses a static permittivity of 12.3 to 18.1 by axis. Of the structures in PBEsol, 4 began from random distortions, at a charge of +1. Where PBEsol left other forms near the best there, the lowest few were relaxed in r²SCAN too. That stage found no clearly lower state that is counted.", "Only the nearest neighbours are listed, so longer bonds may be left out.", "Every value leaves out spin–orbit coupling, which in r²SCAN hardly changes the host's gap.", "The host was relaxed with its symmetry kept. On a coarser k-mesh that both codes took, VASP's gap with the supercell's PAW files differs from our DFT code's in HSE06 by −0.019 eV (−0.4%), and in DD-RSH-CAM by −0.041 eV (−0.7%). The conduction-band bottom is set by our DFT code's gap, so depths below it from VASP's cells would change by as much against VASP's own.", "DD-RSH-CAM's share of exact exchange comes from the electronic permittivity in r²SCAN, and wasn't made self-consistent. Fitted to the screening in the random-phase approximation on r²SCAN's bands, its inverse range is 1.53 Å⁻¹.", "The search can still miss a lower structure. In 91 settled defects of a random sample, twelve further random starting structures at each charge that they held lowered the least energy at some Fermi level by over 0.1 eV in 11, in r²SCAN's first supercell. The median of those falls was 0.4 eV (17% of the gap), and the largest 1.9 eV. Counting unstable charges too, 27 of 424 states fell by over 0.1 eV. This record's values include no such further random structures.", "To scale any error here, 0.1 eV is 2.2% of this crystal's gap in HSE06. The tests and other runs of ours that the methods' notes cite mostly used earlier builds of the programs."], "on r²SCAN": ["Aligned by the mean electrostatic potential, HSE06's valence-band top lies 0.80 eV below r²SCAN's, and its conduction-band bottom 0.29 eV above r²SCAN's, whose gap is 3.54 eV with the supercell's settings. Unless it is said below, a deep level stays put while those edges move, so its depth changes by that edge's shift.", "With r²SCAN, VASP also relaxed the states that are stable or nearly so in a larger supercell, of 190 atoms whose images lie 13.3 Å apart, and corrected them likewise. That changed their energies by 0.00 eV at +1. The results include those changes, while the structures are the first cell's. Any other charge takes the change of the nearest one that was repeated. Counting from the valence-band top, the first cell alone gave (+1/0) shallow, about 0.018 eV from the conduction-band bottom by a hydrogen-like model.", "The level (+1/0) is shallow: no deeper state of its electron was found by a search that began in PBEsol, and a hydrogen-like model with a calculated band mass of 0.26 free-electron masses binds it by roughly 0.018 eV.", "At a charge of +1, it has 6 O at 1.87 to 1.98 Å, where Ga had 6 O at 1.93 to 2.07 Å.", "With the Fermi level at the valence-band top, the formation energy is 7.02 eV at a charge of −1. By these runs that charge is never stable, and in a larger cell the defect may not keep it.", "O₂ is taken as no richer than at 1000 K and 1 bar, and all else is at 0 K. With the Fermi level less than 3.05 eV above the valence-band top its energy is below zero, so it would form until it had pushed the Fermi level back.", "HSE06 often makes so wide a gap too narrow, by a few tenths of an eV or, in the widest, by over 2 eV, so levels may lie further from one edge or both than is given, and one just inside the true gap may be missed. The edges' error also passes into the formation energies of charged states, and of those with a shallow or localised carrier.", "The chemical potentials rest on energies at 0 K in r²SCAN, by our DFT code, of the elements, the host and any competing phases, each relaxed within its symmetry and searched for lower magnetic states in small cells. Those phases were picked from lists of known and predicted crystals by earlier calculations and learned potentials' estimates, so one may have been missed. Unmeasured cells that seem to be only the host with a little of the guest weren't counted."], "on HSE06": ["Our DFT code then relaxed the perfect cell and three of the defect's structures in HSE06, on the same lattice. The perfect cell's atoms hardly moved. The valence-band top and the gap of 4.64 eV are HSE06's by our DFT code for the crystal's own cell, whose atoms were relaxed likewise, but on a k-mesh and with its symmetry kept. That hardly changed the gap.", "At each structure's end our DFT code searched for a lower electronic state, with the net spin free. The atoms were held in that search, so it can miss a state that is lower only once they have moved. For the states that count it found none more than 0.03 eV lower.", "With r²SCAN, VASP also relaxed the states that are stable or nearly so in a larger supercell, of 190 atoms whose images lie 13.3 Å apart, and corrected them likewise. That changed their energies by 0.00 eV at +1. HSE06 wasn't run in that cell, and its energies at those charges are given the same changes. Any other charge takes the change of the nearest one that was repeated.", "As the Fermi level rises through the gap, the defect's charge goes from +1 to 0. (+1/0) is shallow: no deeper state of its electron was found, and a hydrogen-like model with a calculated band mass of 0.26 free-electron masses binds it by roughly 0.018 eV. No negative state was found to be stable in the gap (though the crossing (+1/−1) lies only 0.38 eV inside the conduction band).", "Counting from the valence-band top, the study from r²SCAN's energies, in the same gap, has (+1/0) shallow, about 0.018 eV from the conduction-band bottom by a hydrogen-like model.", "At a charge of +1, it has 6 O at 1.86 to 1.98 Å, where Ga had 6 O at 1.93 to 2.07 Å.", "The defect's own relaxation in HSE06 gained 0.01 eV at +1, 0.02 eV at 0 and 0.02 eV at −1.", "A shallow level's depth isn't the hybrid's own, since the model takes the mass and permittivity that the study in r²SCAN used. HSE06 often makes so wide a gap too narrow, by a few tenths of an eV or, in the widest, by over 2 eV, so levels may lie further from one edge or both than is given, and one just inside the true gap may be missed."], "on DD-RSH-CAM": ["Our DFT code then relaxed the perfect cell and three of the defect's structures in DD-RSH-CAM, on the same lattice. The perfect cell's atoms moved by up to 0.01 Å, which gained 0.00 eV, and the defect's structures were given the same moves beforehand. The valence-band top and the gap of 5.89 eV are DD-RSH-CAM's by our DFT code for the crystal's own cell, whose atoms were relaxed likewise, but on a k-mesh and with its symmetry kept. That hardly changed the gap. DD-RSH-CAM's share of exact exchange falls from 100% at short range to 25% at long range, which is the inverse of the crystal's electronic permittivity, and is half way between at 0.3 Å.", "At each structure's end our DFT code searched for a lower electronic state, with the net spin free. The atoms were held in that search, so it can miss a state that is lower only once they have moved. For the states that count it found none more than 0.03 eV lower.", "With r²SCAN, VASP also relaxed the states that are stable or nearly so in a larger supercell, of 190 atoms whose images lie 13.3 Å apart, and corrected them likewise. That changed their energies by 0.00 eV at +1. DD-RSH-CAM wasn't run in that cell, and its energies at those charges are given the same changes. Any other charge takes the change of the nearest one that was repeated.", "As the Fermi level rises through the gap, the defect's charge goes from +1 to 0. (+1/0) is shallow: no deeper state of its electron was found, and a hydrogen-like model with a calculated band mass of 0.26 free-electron masses binds it by roughly 0.018 eV. No negative state was found to be stable in the gap (though the crossing (+1/−1) lies only 0.11 eV inside the conduction band).", "Counting from the valence-band top, the study from r²SCAN's energies, in HSE06's gap of 4.6 eV, has (+1/0) shallow, about 0.018 eV from the conduction-band bottom by a hydrogen-like model.", "At a charge of +1, it has 6 O at 1.85 to 1.97 Å, where Ga had 6 O at 1.93 to 2.07 Å.", "In DD-RSH-CAM some of the charge is in a band at a charge of 0, so that state is left out.", "The defect's own relaxation in DD-RSH-CAM gained 0.02 eV at +1 and 0.04 eV at −1.", "These further numbers aren't settled. A state at a charge of 0 isn't counted, since some of the charge is in a band. If it is counted, then by DD-RSH-CAM's own states, at +1, 0 and −1, (+1/0) lies 0.50 eV inside the conduction band. The energy of so spread an electron depends on the cell. At its one k-point, the perfect crystal's lowest empty level lies 1.25 eV above the conduction-band bottom, and the electron gains up to 0.48 eV by exchange with itself.", "A shallow level's depth isn't the hybrid's own, since the model takes the mass and permittivity that the study in r²SCAN used. In our tests on oxides of Zn, Cd or main-group metals, DD-RSH-CAM's gap was usually wider than the measured one, in nine of them by 0.7 eV on average. So this gap may be too wide, and levels may lie nearer one edge or both than is given."]}, "run_times": ["HSE06 single point, with a search for lower states, in our DFT code (80 atoms): 212 s on 8 vCPUs (AMD EPYC).", "HSE06 relaxation, with a search for lower states, in our DFT code (80 atoms): 111 s on 8 vCPUs (AMD EPYC).", "HSE06 band edges of the host in our DFT code (10 atoms): 11 s on 16 vCPUs (AMD EPYC).", "HSE06 relaxation of the host's own cell in our DFT code (10 atoms): 19 s on 8 vCPUs (AMD EPYC).", "HSE06 relaxation, with a search for lower states, in our DFT code, 3 runs (80 atoms): 13 to 20 s each on one H200.", "DD-RSH-CAM single point, with a search for lower states, in our DFT code (80 atoms): 341 s on 8 vCPUs (AMD EPYC).", "DD-RSH-CAM relaxation, with a search for lower states, in our DFT code (80 atoms): 235 s on 8 vCPUs (AMD EPYC).", "DD-RSH-CAM band edges of the host in our DFT code (10 atoms): 16 s on 16 vCPUs (AMD EPYC).", "DD-RSH-CAM relaxation of the host's own cell in our DFT code (10 atoms): 51 s on 8 vCPUs (AMD EPYC).", "DD-RSH-CAM band edges of the host in our DFT code (10 atoms): 34 s on 8 vCPUs (AMD EPYC).", "DD-RSH-CAM relaxation, with a search for lower states, in our DFT code, 3 runs (80 atoms): 25 to 41 s each on one H200.", "HSE06 single point of a reference in our DFT code, 2 runs (2 to 4 atoms): 20 to 37 s each on 8 vCPUs (AMD EPYC).", "r²SCAN single point, with a search for lower states, in our DFT code, 2 runs (80 atoms): 33 to 78 s each on 8 vCPUs (AMD EPYC, Intel Xeon).", "r²SCAN single point of a reference in our DFT code, 2 runs (2 to 4 atoms): 4 s each on 8 vCPUs (AMD EPYC)."]}